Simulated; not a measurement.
{"formula": "Y3RhIr2Sn3", "space_group": "P-62m", "property": "Mössbauer parameters", "of": {"nucleus": "119Sn"}, "method": {"name": "r²SCAN", "program": "dft", "known_error": "In our tests its isomer shifts missed 27 measured ones by 0.12 mm/s on average, and its splittings were typically a quarter off, and too large for tin(II)."}, "notes": ["The parameters are for atoms at rest. Velocities are for the γ ray of 23.87 keV. The splitting has the sign of eQVzz, for the excited level's tabulated quadrupole moment Q of −132 mb (Stone, IAEA, INDC(NDS)-0833, 2021).", "The isomer shift is against CaSnO₃ or SnO₂, from the density at the nucleus by a straight line that is fitted to the measured shifts of 27 sites. How well it ranks similar crystals hasn't been tested.", "Spin–orbit coupling is left out, which can move the gradients at and beside Ir and Sn. In our tests it moved some heavy elements' by next to nothing, and Bi's in Bi₂Se₃ by over half."], "structure": {"cell": {"a": 7.536, "c": 3.838}, "sites": [["Y", "3f", 0.4073, 0, 0], ["Rh", "1a", 0, 0, 0], ["Ir", "2d", "1/3", "2/3", 0.5], ["Sn", "3g", 0.7392, 0, 0.5]], "relaxed_in": "r²SCAN", "starting_structure": "a calculated one from the Open Quantum Materials Database"}, "values": {"sites": {"Sn": {"isomer_shift_mm_per_s": 1.66, "quadrupole_splitting_mm_per_s": 0.48, "Vzz_1e21_V_per_m2": -5.54, "asymmetry": 0.53, "Vzz_axis": "at right angles to c"}}}, "ground_state": {"method": "r²SCAN", "program": "dft", "energy_above_hull_meV_per_atom": 0, "magnetic_order": "none"}, "notes_on_the_results": {"notes": ["By Löwdin's projections, Sn's valence shell holds 1.33 s and 2.89 p electrons, of which the p orbital along the axis of Vzz holds 1.02 electrons, and the two across it 0.94 each on average. These counts move charge from anions to cations, so they compare only between sites with like neighbours, and to about 0.03 electron. In our tests an imbalance of under 0.2 electron followed the gradient poorly. In a few test crystals an s electron was worth about +3.6 mm/s of shift, and a p electron −0.4."]}, "run_times": {"this_property": ["r²SCAN single point with electric field gradients (9 atoms, 2,541 k-points): 22 s on 16 vCPUs (AMD EPYC).", "r²SCAN single point with electric field gradients (9 atoms, 1,377 k-points): 51 s on 4 vCPUs (AMD EPYC).", "r²SCAN single point (9 atoms, 637 k-points): 27 s on 4 vCPUs (AMD EPYC).", "Together these used 11 vCPU-minutes."]}}